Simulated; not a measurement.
{"formula": "Cd3SiO5", "space_group": "P4/nmm", "property": "point defect", "of": {"defect": "O vacancy", "site": ["O", "2c", 0.25, 0.25, 0.8938]}, "method": {"name": "DD-RSH-CAM supercell at one k-point, with the atoms held where r²SCAN left them after a search in PBEsol, and corrected for its size", "program": "VASP 6.6.1, with our DFT code for the band gap and the permittivities, and pydefect 0.10.1 for the correction", "known_error": "Seven anion vacancies' levels were 0.2 eV from measured ones on average."}, "notes": ["In our tests on nine oxides of Zn, Cd or main-group metals, DD-RSH-CAM's gap was always wider than the measured one, by 0.7 eV on average. So this gap may be too wide, and levels may lie nearer one edge or both than is given.", "The remaining notes are on the crystal's structure and ground state.", "The gap of an oxide of Zn, Cd, In or tetravalent Sn in r²SCAN is often half the real one."], "caution": "Some of these results are doubtful; see the notes after them.", "values": {"host_band_gap_eV": 3.73, "stable_charges": [2, 0], "further_charges_may_be_stable": true, "transition_levels": [{"charges": "+2/0", "above_valence_band_eV": 2.95, "below_conduction_band_eV": 0.78}]}, "structure": {"origin_choice": 2, "cell": {"a": 6.827, "c": 4.997}, "sites": [["Cd", "2c", 0.25, 0.25, 0.4647], ["Cd", "4d", 0, 0, 0], ["Si", "2b", 0.75, 0.25, 0.5], ["O", "2c", 0.25, 0.25, 0.8938], ["O", "8i", 0.25, 0.5607, 0.3008]], "relaxed_in": "r²SCAN", "starting_structure": "a calculated one from the Materials Project"}, "ground_state": {"method": "r²SCAN", "program": "our DFT code", "energy_above_hull_meV_per_atom": 1, "magnetic_order": "none"}, "notes_on_the_results": {"notes": ["Charges from +2 to 0 were calculated, in a supercell of 72 atoms whose images lie 10.0 Å apart. There, at one mean-value k-point, away from Γ, VASP relaxed eight defect structures with PBEsol, and then, with r²SCAN, the best at each charge that the defect held. A relaxation stops, often at its first step in the second functional, once it is predicted to gain under 4 meV more in the first or 8 meV in the second, and that gain is counted. One that runs out of steps may have up to 50 meV left. The size correction (after Kumagai and Oba) uses a static permittivity of 9.4 to 19.2 by axis. Of two sites it is on the one that is lowest at a charge of +2, by 2.02 eV in PBEsol. Its other charges were started only there, and on another site its levels may differ.", "VASP then ran DD-RSH-CAM on three of the defect's structures and on the perfect cell, with the atoms held. Those are the states that were stable in r²SCAN or might become so, and the hybrid hasn't tested any other charge. The valence-band top is the perfect cell's highest level, moved by r²SCAN's step from its k-point to the true top, and the gap of 3.7 eV is DD-RSH-CAM's by our DFT code. DD-RSH-CAM's share of exact exchange falls from 100% at short range to 25% at long range, which is the inverse of the crystal's electronic permittivity, and is half way between at 0.3 Å.", "As the Fermi level rises through the gap, the defect's charge goes from +2 to 0. (+2/0) lies 2.95 eV above the valence-band top and 0.78 eV below the conduction-band bottom. It takes more than one electron at once, but there the charge +1 lies 0.01 eV higher, so near that a negative U isn't shown. No negative state was found to be stable in the gap.", "Counting from the valence-band top, the study from r²SCAN's energies, in HSE06's gap of 2.5 eV, has (+2/+1) at 1.93 eV; (+1/0) at 1.97 eV. That puts (+2/+1) 0.59 eV and (+1/0) 0.54 eV below HSE06's conduction-band bottom.", "At a charge of +2, its 5 nearest Cd (at first 2.14 to 2.47 Å away) move about 0.35 Å outwards. At a charge of 0, its 5 nearest Cd (at first 2.14 to 2.47 Å away) move by up to 0.1 Å outwards and 0.5 Å inwards.", "No run was made at a negative charge, since the search stops where PBEsol shows no level of the defect's own for more electrons, so such a state isn't ruled out."]}, "run_times": {"this_property": ["Our DFT code, r²SCAN DFPT permittivity and Born charges with their ground state (18 atoms, 72 k-points, further k-points of its own for the field's response): 41 s on 16 vCPUs (AMD EPYC).", "Our DFT code, RPA@r²SCAN dielectric matrix at one q-point with its ground state (18 atoms, 2 k-points, 972 empty bands, 150 eV screening cutoff): 26 s on 16 vCPUs (Intel Xeon).", "Our DFT code, DD-RSH-CAM single point (18 atoms, 54 k-points): 29 s on 16 vCPUs (AMD EPYC).", "Our DFT code, DD-RSH-CAM's screened stand-in single point with band energies (18 atoms, 54 k-points, bands at 1 k-point): 41 s on 16 vCPUs (AMD EPYC).", "Our DFT code, r²SCAN single point (18 atoms, 48 k-points): 8 s on 4 vCPUs (Intel Xeon 6975P-C).", "Our DFT code, HSE06 single point with band energies (18 atoms, 54 k-points, bands at 1 k-point): 34 s on 16 vCPUs (AMD EPYC).", "Our DFT code, r²SCAN single point with band energies (18 atoms, 108 k-points, bands at 4 k-points): 18 s on 4 vCPUs (AMD EPYC).", "Our DFT code, r²SCAN DFPT Γ-point phonons, permittivity and Born charges with their ground state (18 atoms, 72 k-points, further k-points of its own for the field's response): 83 s on 16 vCPUs (AMD EPYC).", "pydefect, finite-size charge corrections, 9 runs: 2 to 6 s each on 4 vCPUs, summing to 31 s.", "Its runs, timed or not, include those on the perfect crystal, and the semilocal search for the defect's structures."]}}